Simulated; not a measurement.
{"formula": "NbCo2Cu", "space_group": "P4/mmm", "property": "orbital make-up of the electronic states", "method": {"name": "r²SCAN, with Löwdin's projections of the states", "program": "our DFT code", "known_error": "In our tests on 61 crystals, our DFT code and VASP agreed within 0.05 eV on a centre and 1 point on a share nine times in ten, but another choice of orbitals often changes a share by 10 to 60% of itself, and typically moves a centre by 0.1 eV, or by 0.3 for an early metal's d and 0.7 for a metal's p."}, "notes": ["Our DFT code projects the states on free atoms' orbitals, made orthogonal by Löwdin's method, and our own script averages over energy, so counts and shares are approximate.", "A shell's centre is the mean energy of the middle 80% of its filled states, over all its element's atoms, and its marks are the means around their 10% and 90% points. Its count includes its share of the bonds, so a formally empty shell has one too.", "Energies are from the Fermi level, and states are counted down to −12 eV, or −17 for Nb 4d. A shell may have gaps between its marks, so its centre is a mean and needn't be a level. Weight in a distant band can pull a mark far out, and the centre too.", "Densities of states are of both spins, and are converged to about 5%, except beside narrow peaks and in dips. Those at the Fermi level are averaged over about 0.1 eV, so beside a steep edge they take in its tail.", "The rest of the states lies in shells that aren't named, such as most elements' outer s, or in no orbital, as between the atoms. Most metals' empty p shells aren't projected on, so their neighbours' counts and shares take in part of that weight.", "The remaining notes are on the crystal's structure and ground state.", "r²SCAN puts the magnetic metals Cr, Fe and Co too low in energy beside many of their compounds, so one that has been made can seem unstable, most of all where that element is among its competing phases.", "r²SCAN can give a metal moments that are too large, or that the real one lacks, and can choose the wrong order."], "structure": {"cell": {"a": 3.828, "c": 3.344}, "sites": [["Nb", "1a", 0, 0, 0], ["Co", "2e", 0, 0.5, 0.5], ["Cu", "1c", 0.5, 0.5, 0]], "relaxed_in": "r²SCAN", "starting_structure": "a calculated one from the Alexandria database"}, "values": {"filled_shells": {"Nb 4d": {"electrons_per_atom": 4.4, "centre_eV": -3.44, "lower_mark_eV": -5.4, "upper_mark_eV": -1.2}, "Co 3d": {"electrons_per_atom": 7.9, "centre_eV": -2.2, "lower_mark_eV": -4.2, "upper_mark_eV": -0.8}, "Cu 3d": {"electrons_per_atom": 9.6, "centre_eV": -3.65, "lower_mark_eV": -4.8, "upper_mark_eV": -2.0}}, "states_at_the_fermi_level_per_eV_per_atom": 0.15, "mean_states_per_eV_per_atom_in_ranges_from_the_fermi_level": {"−1.5 to 0 eV": 1.08, "−0.3 to 0 eV": 0.22, "0 to 0.3 eV": 0.19, "0 to 1.5 eV": 1.11}, "shares_at_the_fermi_level_percent": {"Co 3d": 48, "Nb 4d": 27, "Cu 3d": 8, "the rest": 17}, "states_at_the_fermi_level_per_eV_per_atom_of_its_element": {"Nb 4d": 0.16, "Co 3d": 0.14, "Cu 3d": 0.045}}, "ground_state": {"method": "r²SCAN", "program": "our DFT code", "energy_above_hull_meV_per_atom": 112, "magnetic_order": "antiferromagnetic"}, "notes_on_the_results": {"notes": ["Within 1.5 eV of the Fermi level the density of states, per eV and atom and averaged over about 0.1 eV, is highest (2.07) at −1.25 eV. Within 1.5 eV of the Fermi level it is lowest (0.13) at +0.05 eV."]}, "run_times": {"this_property": ["Our DFT code, r²SCAN single point with density of states (8 atoms, 486 k-points, 2,890-point k-mesh for the density of states, spin-polarised): 25 s on 16 vCPUs (AMD EPYC)."]}}